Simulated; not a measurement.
{"formula": "Sr2Cu2ZnO2S2", "space_group": "I4/mmm", "property": "vacancy", "of": {"defect": "S vacancy", "charge": 0}, "method": {"name": "r²SCAN supercell, relaxed in a fixed cell", "program": "dft", "known_error": "In 25 pure metals the vacancy's energy was 0.3 eV from the measured one on average and up to 1.1 eV off, and five vacancies other than O's in compounds with a gap were 0.2 to 1.1 eV too low; no alloy or metallic compound was checked, and of magnetic compounds only two oxides, whose O vacancies were 0.3 and 0.9 eV too high."}, "notes": ["It is in a supercell of 81 atoms that repeats every 12.0 Å.", "In the compound the chemical potential of S is at most its element's, and wherever it is lower, the vacancy costs less by as much.", "Only the neutral defect was calculated, though in a crystal with a gap a charged one may cost less.", "The remaining notes are on the crystal's structure and ground state.", "r²SCAN puts Cu's and Ag's filled d levels too high, so such a compound's gap is typically 0.6 to 1.1 eV too narrow, and can close."], "structure": {"cell": {"a": 3.99, "c": 17.769}, "sites": [["Sr", "4e", 0, 0, 0.4081], ["Cu", "4d", 0, 0.5, 0.25], ["Zn", "2a", 0, 0, 0], ["O", "4c", 0, 0.5, 0], ["S", "4e", 0, 0, 0.1737]], "relaxed_in": "r²SCAN", "starting_structure": "a calculated one from the Materials Project"}, "values": {"formation_energy_with_its_atom_put_in_its_element_eV": 3.14, "the_same_with_no_atom_moved_eV": 3.73, "element_as": "orthorhombic S₈ (space group Fddd)", "change_of_net_moment_muB": 0.0}, "ground_state": {"method": "r²SCAN", "program": "dft", "energy_above_hull_meV_per_atom": 76, "magnetic_order": "none"}, "notes_on_the_results": {"notes": ["Relaxing moves the nearest atoms: 4 Cu by 0.01 to 0.53 Å inwards. The only distance that shortens by 0.4 Å or more, to under 3.6 Å, is Cu–Cu, from 3.99 to 2.61 Å.", "The crystal's gap in r²SCAN is 1.28 eV, and the vacancy leaves no level deep in it, and no free electrons or holes. Its filled levels lie in the valence band or near it, so any electrons that it frees lie that low, which doesn't rule out a deep donor.", "A learned potential (PET-OMat) gave DFT its first guess. It also pushed the atoms around this vacancy to look for other minima, and the lowest that it reached in that way led DFT to the form that counts. Such a search can miss a still lower one. Also relaxed: the same site from its first guess, 0.08 eV higher (its largest move is Cu's 0.28 Å and its shortest new contact is Cu–Cu at 3.45 Å)."]}, "run_times": {"this_property": ["The learned potential PET-OMat, relaxations of a supercell with a vacancy (80 atoms, 1 defect position): 37 s on 16 vCPUs (Intel Xeon).", "r²SCAN relaxation in a fixed cell, 3 runs (2×2×2 k-mesh): from 24 s to 75 s (both of those: 80 atoms, 5 steps) on 16 vCPUs (Intel Xeon), summing to 2.2 min.", "r²SCAN single point, 6 runs (80 atoms): from 31 s to 60 s (both of those: 2×2×2 k-mesh, spin-polarised) on 16 vCPUs (Intel Xeon), summing to 4.3 min.", "r²SCAN single point, 3 runs: from 6 s (9 atoms, 72 k-points) to 81 s (80 atoms, 2×2×2 k-mesh) on 4 vCPUs (Intel Xeon), summing to 95 s.", "Together these used 2.0 vCPU-hours.", "Its runs, timed or not, include those on the perfect crystal, but not any shared ones behind its element's energy."]}}